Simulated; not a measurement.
{"formula": "C8H5Br3FNO", "space_group": "P-1", "property": "orbital make-up of the electronic states", "method": {"name": "r²SCAN+rVV10, with Löwdin's projections of the states", "program": "our DFT code", "known_error": "In our tests on 61 crystals, our DFT code and VASP agreed within 0.05 eV on a centre and 1 point on a share nine times in ten, but another choice of orbitals often changes a share by 10 to 60% of itself, and typically moves a centre by 0.1 eV, or by 0.3 for an early metal's d and 0.7 for a metal's p."}, "notes": ["Our DFT code projects the states on free atoms' orbitals, made orthogonal by Löwdin's method, and our own script averages over energy, so counts and shares are approximate.", "A shell's centre is the mean energy of the middle 80% of its filled states, over all its element's atoms, and its marks are the means around their 10% and 90% points. Its count includes its share of the bonds, so a formally empty shell has one too.", "Energies are from the valence-band top, and states are counted down to −12 eV. A shell may have gaps between its marks, so its centre is a mean and needn't be a level. Weight in a distant band can pull a mark far out, and the centre too.", "The shares of the highest filled and the lowest empty state are means over any states that are degenerate with them. Those within 0.3 eV can differ, since a flatter band nearby can outweigh that state.", "The rest of the states lies in shells that aren't named, such as most elements' outer s, or in no orbital, as between the atoms.", "These states are calculated without spin–orbit coupling, which would split Br 4p.", "The remaining notes are on the crystal's structure and ground state.", "In a crystal of molecules, the gap in r²SCAN+rVV10 was typically 35 to 45% narrower than by G₀W₀ in our tests."], "caution": "Some of these results are doubtful; see the notes after them.", "values": {"filled_shells": {"C 2p": {"electrons_per_atom": 2.5, "centre_eV": -4.96, "lower_mark_eV": -9.2, "upper_mark_eV": -0.7}, "H 1s": {"electrons_per_atom": 0.6, "centre_eV": -5.98, "lower_mark_eV": -9.8, "upper_mark_eV": -3.3}, "O 2p": {"electrons_per_atom": 4.6, "centre_eV": -3.48, "lower_mark_eV": -6.9, "upper_mark_eV": -0.9}, "N 2p": {"electrons_per_atom": 3.6, "centre_eV": -6.23, "lower_mark_eV": -10.3, "upper_mark_eV": -1.0}, "Br 4p": {"electrons_per_atom": 4.9, "centre_eV": -2.58, "lower_mark_eV": -6.1, "upper_mark_eV": -1.2}, "F 2p": {"electrons_per_atom": 5.2, "centre_eV": -6.03, "lower_mark_eV": -9.2, "upper_mark_eV": -3.3}}, "shares_within_0.3_eV_of_the_valence_band_top_percent": {"C 2p": 67, "N 2p": 15, "O 2p": 8, "F 2p": 4, "Br 4p": 4, "the rest": 1}, "shares_within_0.3_eV_of_the_conduction_band_bottom_percent": {"Br 4p": 48, "C 2p": 16, "O 2p": 2, "the rest": 34}, "shares_of_the_highest_filled_state_percent": {"C 2p": 64, "N 2p": 20, "O 2p": 7, "F 2p": 4, "Br 4p": 4, "the rest": 1}, "shares_of_the_lowest_empty_state_percent": {"Br 4p": 48, "C 2p": 17, "O 2p": 2, "the rest": 33}}, "structure": {"cell": {"a": 6.144, "b": 8.849, "c": 9.375, "alpha": 84.51, "beta": 91.46, "gamma": 80.8}, "sites": [["C", "2i", 0.0487, 0.0961, 0.2089], ["C", "2i", 0.0621, 0.2599, 0.3944], ["C", "2i", 0.1501, 0.2039, 0.2727], ["C", "2i", 0.1222, 0.7882, 0.5423], ["C", "2i", 0.136, 0.9529, 0.7316], ["C", "2i", 0.2223, 0.8962, 0.608], ["C", "2i", 0.3551, 0.7585, 0.3343], ["C", "2i", 0.3831, 0.6711, 0.1977], ["H", "2i", 0.1147, 0.0508, 0.1125], ["H", "2i", 0.0922, 0.6528, 0.3801], ["H", "2i", 0.2155, 1.0375, 0.7796], ["H", "2i", 0.2945, 0.2452, 0.2304], ["H", "2i", 0.3643, 0.9363, 0.5621], ["O", "2i", 0.4856, 0.8425, 0.3606], ["N", "2i", 0.1876, 0.7257, 0.4158], ["Br", "2i", 0.1089, 0.6175, 0.1221], ["Br", "2i", 0.4064, 0.5164, 0.7456], ["Br", "2i", 0.5017, 0.7993, 0.0492], ["F", "2i", 0.155, 0.3667, 0.4576]], "relaxed_in": "r²SCAN+rVV10", "starting_structure": "a measured one from the Crystallography Open Database"}, "ground_state": {"method": "r²SCAN+rVV10", "program": "our DFT code", "energy_above_hull_meV_per_atom": 301, "magnetic_order": "none"}, "notes_on_the_results": {"notes": ["What a shell has below the lowest energy that is counted, as in the 2s bands of N, O and F, is left out, so its count can be short. That limit may run through a band here, so the marks and centres of N 2p may depend on it.", "The remaining notes are on the crystal's structure and ground state.", "Its volume ends 7% smaller than in the measured structure from which it began. The calculation leaves out thermal and zero-point expansion."]}, "run_times": {"this_property": ["Our DFT code, r²SCAN+rVV10 single point with density of states (38 atoms, 36 k-points, 378-point k-mesh for the density of states): 87 s on 16 vCPUs (Intel Xeon)."]}}